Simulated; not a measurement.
{"formula": "Na2GeO3", "space_group": "Cmc2_1", "property": "spontaneous polarisation and its reversal", "method": {"name": "r²SCAN, by the Berry phase along a path from a relaxed non-polar structure, at 0 K", "program": "The DFT code, with our own scripts for that structure, the path, the branch and the barrier", "known_error": "No measurement tests this route's polarisation, but those of 22 ferroelectric phases were typically 28% from the measured ones in our tests."}, "notes": ["The polarisation by this route is the change from the reference, a non-polar structure halfway to the reversed crystal, on the one branch that the Berry phase follows over 6 points of a path from there to the crystal, which are interpolated and not relaxed. It is the charge that this route carries, and one that moves other atoms, or turns whole molecules, can give another size or the opposite sign.", "The reference was relaxed with its symmetry held, and is given with its own axes, origin and order of sites.", "The shifts of the crystal's sites run from the reference to the crystal, and are measured from the mean of the O atoms.", "The reference is the top of the path. Another route could be easier.", "The ideal field comes from the path's steepest slope of the energy against the polarisation, with the whole crystal turning over at once. Real crystals switch at far lower fields, by moving the walls between domains, if they don't break down first.", "References were sought only in the crystal's primitive cell. An antipolar order that needs a larger cell wasn't tried, and could lie far lower, even below the crystal.", "The remaining notes are on the crystal's structure and ground state.", "The gap in r²SCAN is typically 20 to 30% too narrow, by our tests."], "caution": "Some of these results are doubtful; see the notes after them.", "structure": {"cell": {"a": 10.85, "b": 6.219, "c": 4.888}, "sites": [["Na", "8b", 0.1676, 0.161, 0], ["Ge", "4a", 0, 0.3358, 0.4626], ["O", "4a", 0, 0.3946, 0.0975], ["O", "8b", 0.1367, 0.2039, 0.5235]], "relaxed_in": "r²SCAN", "starting_structure": "a measured one from the Crystallography Open Database"}, "values": {"spontaneous_polarisation_μC_per_cm2": null, "switching_barrier_upper_bound_meV_per_atom": 79.1, "polar_well_depth_upper_bound_meV_per_atom": 79.1, "ideal_switching_field_upper_bound_MV_per_cm": 34.6, "polarisation_by_this_route_μC_per_cm2": 42.7, "its_components_along_the_axes_μC_per_cm2": {"c": -42.7}, "quanta_between_branches_μC_per_cm2": {"c": 47.5}, "shifts_along_the_polarisation_Å": {"Na": 0.24, "Ge": 0.42, "O1": -0.24, "O2": 0.12}, "reference_band_gap_eV": 3.63, "reference_energy_above_the_crystal_meV_per_atom": 79.1, "reference_structure": {"space_group": "Cmcm", "cell": {"a": 11.014, "b": 6.393, "c": 4.465}, "sites": [["Na", "8g", 0.1693, 0.1562, 0.25], ["Ge", "4c", 0, 0.6632, 0.25], ["O", "4c", 0, 0.3854, 0.25], ["O", "8g", 0.1362, 0.794, 0.25]]}}, "ground_state": {"method": "r²SCAN", "program": "dft", "energy_above_hull_meV_per_atom": 0, "magnetic_order": "none"}, "notes_on_the_results": {"notes": ["The polarisation is given as this route's and not as the crystal's, since the route breaks covalent bonds of Ge and O, and so doesn't show that a field could reverse the crystal.", "The path has a gap at every point that was calculated.", "The search went on to far references, which take a large shear, or a shift of over 1.2 Å for some atom or 0.56 Å as a root mean square, but any that DFT was given couldn't be relaxed, or changed too far as it relaxed.", "Of three far references that were found, DFT was given only the nearest two."]}, "run_times": {"this_property": ["r²SCAN relaxation, 2 runs (12 atoms): 10 s (60 k-points, 2 steps) and 19 s (75 k-points, 7 steps) on 4 vCPUs.", "r²SCAN relaxation, 4 runs (12 atoms): from 7 s (112 k-points, 2 steps) to 26 s (64 k-points, 21 steps) on 16 vCPUs (AMD EPYC), summing to 61 s.", "r²SCAN single point (12 atoms, 252 k-points): 15 s on 4 vCPUs (AMD EPYC).", "r²SCAN single point, 2 runs (12 atoms): 8 s (240 k-points) and 12 s (245 k-points) on 16 vCPUs (AMD EPYC).", "r²SCAN single point with band energies, 2 runs (12 atoms, 60 k-points): 7 s (bands at 4 k-points) and 12 s (bands at 86 k-points) on 4 vCPUs (AMD EPYC).", "r²SCAN single point with Berry-phase polarisation, 6 runs (12 atoms, 96 k-points): 19 to 23 s each on 4 vCPUs (AMD EPYC), summing to 2.2 min.", "The learned potential PET-OMat, screening of polarisation-switching paths (12 atoms, 3 paths): 23 s on 4 vCPUs (Intel Xeon).", "Together these used 36 vCPU-minutes."]}}